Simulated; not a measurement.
{"formula": "SrTi3(BO3)4", "space_group": "C2", "property": "magnetic ordering temperature, exchange couplings and magnons", "method": {"name": "r²SCAN+U (U = 1.4 eV on Ti) fit to collinear orders' energies, with a classical Monte Carlo", "program": "The DFT code and UppASD 6.0.2", "known_error": "On oxides and fluorides with a U it was mostly too low, and came within a quarter of the measured ordering temperature for 7 of 9 in our first test but only 1 of 11 in a second, where it gave 0.1 to 2 times the measured one, and it was far too high for a ferromagnetic iodide."}, "notes": ["These values belong to the calculated collinear order, which may well not be the real one, and another order would have others.", "The couplings are from the energies of collinear orders, with the relaxed crystal held. 17 runs were made, in cells of up to 80 atoms. The k-meshes have 24 to 45 points.", "The Curie–Weiss temperature is much rougher than an ordering temperature, and can have the wrong sign where couplings compete.", "A coupling's neighbours are the number of such pairs that an atom of its first site has, on average.", "With the same couplings, quantum spins S would have mean-field and Curie–Weiss temperatures (S + 1)/S times as large as these classical ones.", "With a U the couplings and magnons may still be too strong. Classical spins order too low, which can hide that in the temperature.", "An element's sites are numbered as they come in the structure.", "The remaining notes are on the crystal's structure and ground state.", "r²SCAN+U can choose the wrong magnetic order, or give one to a crystal that really has none.", "A U can give moments to a compound with one d electron that really has none, as it does the metal SrVO₃, and VO₂, whose ions really pair.", "With a U, an order of the d orbitals can distort a crystal far more than it really does."], "caution": "Some of these results are doubtful; see the notes after them.", "values": {"neel_temperature_K": null, "mean_field_temperature_K": null, "curie_weiss_temperature_K": -4.5, "model_keeps_the_order": null, "magnon_bandwidth_meV": null, "mean_spins_with_what_they_induce_μB": {"Ti2": 1.0}, "chief_couplings": [{"pair": "Ti2–Ti2", "distance_Å": 3.27, "neighbours": 1, "spins": "opposed", "J_meV": -1.75}, {"pair": "Ti2–Ti2", "distance_Å": 6.14, "neighbours": 2, "spins": "parallel", "J_meV": 0.19}, {"pair": "Ti2–Ti2", "distance_Å": 6.2, "neighbours": 2, "spins": "opposed", "J_meV": 0.1}]}, "structure": {"cell": {"a": 7.695, "b": 9.563, "c": 6.2, "beta": 112.9}, "sites": [["Sr", "2a", 0, 0, 0], ["Ti", "2a", 0, 0.438, 0], ["Ti", "4c", 0.226, 0.7671, 0.5553], ["B", "2b", 0, 0.0463, 0.5], ["B", "2b", 0, 0.4902, 0.5], ["B", "4c", 0.2194, 0.7152, 0.0607], ["O", "2b", 0, 0.6319, 0.5], ["O", "2b", 0, 0.9011, 0.5], ["O", "4c", 0.0602, 0.4176, 0.3464], ["O", "4c", 0.096, 0.1143, 0.3881], ["O", "4c", 0.1761, 0.7917, 0.2141], ["O", "4c", 0.1886, 0.5717, 0.0341], ["O", "4c", 0.1962, 0.2786, 0.0763]], "relaxed_in": "r²SCAN+U (U = 1.4 eV on Ti)", "starting_structure": "a calculated one from the Alexandria database"}, "ground_state": {"method": "r²SCAN+U", "program": "dft", "energy_above_hull_meV_per_atom": 14, "magnetic_order": "antiferromagnetic", "kind_of_order_is_decided_in_this_method": false}, "notes_on_the_results": {"notes": ["They are fitted to E = −Σ J e·e over pairs of unit vectors, so a positive J favours parallel spins. There are 7 couplings, out to 6.2 Å, which take in those of longer bonds. Of the couplings, 4 are too small to tell from none, and taken as none. The fit misses the energies by 0.10 meV per spin, where those energies span 2.4 meV per spin. So large a misfit could hide weak couplings that matter, so the results are rough. One of the orders lies 0.39 meV per spin below the calculated order.", "All of one atom's couplings add up to: Ti2 +1.93 meV. In such a sum each counts as positive where it favours this order. In the model, parallel spins lie 1.6 meV per spin above this order, with the structure held.", "Cooled in UppASD, the model ends in another collinear order, 0.20 meV per spin below this order. That gain is 16.8% of the cooled state's energy. In that state the Ti2–Ti2 pairs at 6.20 Å that are opposed in this order have a mean cosine of +1.00. The gain is under twice what the fit misses its own energies by, so it doesn't show which state is really lower.", "In a classical Monte Carlo (UppASD) the cooled state orders at 3.0 K, against 9.0 K in mean field. Since that state isn't the collinear order that was calculated, neither of its temperatures is given as a value.", "The remaining notes are on the crystal's structure and ground state.", "The crystal's relaxation began in space group R32 with 20 atoms in the primitive cell, and didn't keep that symmetry.", "Against the structure on which the magnetic orders were first compared, the lowest one's relaxation strains the crystal by up to 1.5% and shifts atoms by up to 0.10 Å."]}, "run_times": {"this_property": ["r²SCAN+U single point, 17 runs (spin-polarised): from 35 s (40 atoms, 45 k-points) to 3.5 min (80 atoms, 30 k-points) on 16 vCPUs (AMD EPYC), summing to 36 min.", "UppASD, classical Heisenberg Monte Carlo temperature scan with the model's ground state (4 spins and 10 couplings per cell, supercells of some thousands of spins): 51 s on 16 vCPUs (AMD EPYC).", "Together these used 9.7 vCPU-hours."]}}